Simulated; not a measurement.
{"formula": "Y6IrCu5", "space_group": "Cmmm", "property": "orbital make-up of the electronic states", "method": {"name": "r²SCAN, with Löwdin's projections of the states", "program": "our DFT code", "known_error": "In our tests on 61 crystals, our DFT code and VASP agreed within 0.05 eV on a centre and 1 point on a share nine times in ten, but another choice of orbitals often changes a share by 10 to 60% of itself, and typically moves a centre by 0.1 eV, or by 0.3 for an early metal's d and 0.7 for a metal's p."}, "notes": ["Our DFT code projects the states on free atoms' orbitals, made orthogonal by Löwdin's method, and our own script averages over energy, so counts and shares are approximate.", "A shell's centre is the mean energy of the middle 80% of its filled states, over all its element's atoms, and its marks are the means around their 10% and 90% points. Its count includes its share of the bonds, so a formally empty shell has one too.", "Energies are from the Fermi level, and states are counted down to −12 eV, or −17 for Y 4d. A shell may have gaps between its marks, so its centre is a mean and needn't be a level. Weight in a distant band can pull a mark far out, and the centre too.", "Densities of states are of both spins, and are converged to about 5%, except beside narrow peaks and in dips. Those at the Fermi level are averaged over about 0.1 eV, so beside a steep edge they take in its tail.", "The rest of the states lies in shells that aren't named, such as most elements' outer s, or in no orbital, as between the atoms. Most metals' empty p shells aren't projected on, so their neighbours' counts and shares take in part of that weight.", "The d shell of Y is wide enough to take in part of the neighbours' states, so its weight in the filled states and at the Fermi level can be too high.", "These states are calculated without spin–orbit coupling, which would split Ir 5d."], "values": {"filled_shells": {"Y 4d": {"electrons_per_atom": 2.2, "centre_eV": -2.13, "lower_mark_eV": -4.1, "upper_mark_eV": -0.3}, "Ir 5d": {"electrons_per_atom": 8.1, "centre_eV": -2.6, "lower_mark_eV": -3.6, "upper_mark_eV": -1.6}, "Cu 3d": {"electrons_per_atom": 9.7, "centre_eV": -3.12, "lower_mark_eV": -3.5, "upper_mark_eV": -2.6}}, "states_at_the_fermi_level_per_eV_per_atom": 0.64, "mean_states_per_eV_per_atom_in_ranges_from_the_fermi_level": {"−1.5 to 0 eV": 0.54, "−0.3 to 0 eV": 0.66, "0 to 0.3 eV": 0.58, "0 to 1.5 eV": 0.65}, "shares_at_the_fermi_level_percent": {"Y 4d": 60, "Cu 3d": 8, "Ir 5d": 4, "the rest": 28}, "states_at_the_fermi_level_per_eV_per_atom_of_its_element": {"Y 4d": 0.77, "Ir 5d": 0.29, "Cu 3d": 0.12}}, "structure": {"cell": {"a": 4.88, "b": 14.674, "c": 6.914}, "sites": [["Y", "4k", 0, 0, 0.2445], ["Y", "8n", 0, 0.3357, 0.2479], ["Ir", "2b", 0.5, 0, 0], ["Cu", "2c", 0.5, 0, 0.5], ["Cu", "4i", 0, 0.1706, 0], ["Cu", "4j", 0, 0.1635, 0.5]], "relaxed_in": "r²SCAN", "starting_structure": "a calculated one from the Alexandria database"}, "ground_state": {"method": "r²SCAN", "program": "our DFT code", "energy_above_hull_meV_per_atom": 21, "magnetic_order": "none"}, "notes_on_the_results": {"notes": ["Within 1.5 eV of the Fermi level the density of states, per eV and atom and averaged over about 0.1 eV, is highest (1.17) at +0.85 eV. It stays above half of that from +0.58 to +1.08 eV. Within 1.5 eV of the Fermi level it is lowest (0.26) at the lower end of that range."]}, "run_times": {"this_property": ["Our DFT code, r²SCAN single point with density of states (12 atoms, 320 k-points, 1,960-point k-mesh for the density of states): 64 s on 16 vCPUs (AMD EPYC)."]}}